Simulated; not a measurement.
{"formula": "Y3Al5O12", "space_group": "Ia-3d", "property": "spin–orbit splittings at the band edges", "method": {"name": "r²SCAN with spin–orbit coupling", "program": "dft", "known_error": "In our tests on 11 semiconductors with no atom heavier than tellurium, r²SCAN's split-off energies were typically 5% under the measured ones (in Carrier and Wei, arXiv:cond-mat/0403409), while its gaps are usually too narrow, and its spin splittings have had only one test against measurement (Sakano et al., arXiv:1205.3005)."}, "notes": ["The bands, and so the gap, were made self-consistent with spin–orbit coupling, with no atom moved.", "The crystal has an inversion, which with time reversal keeps every level twofold, so no band's spins are split.", "The remaining notes are on the crystal's structure and ground state.", "The gap in r²SCAN is typically 20 to 30% too narrow, by our tests."], "values": {"r²SCAN_gap_without_the_coupling_eV": 5.1, "r²SCAN_gap_with_the_coupling_eV": 5.09, "valence_top_at": "Γ", "conduction_bottom_at": "Γ", "valence_spin_splitting_meV": 0, "valence_spin_splitting_coefficient_α_eV_Å": 0, "conduction_spin_splitting_meV": 0, "conduction_spin_splitting_coefficient_α_eV_Å": 0}, "measured": ["Measured: band gap 6.6 eV (garnet).", "Measured: optical gap 6.9 eV (295 K, host exciton peak).", "Measured: optical gap 6.4 eV (garnet, single crystal)."], "structure": {"cell": {"a": 12.01}, "sites": [["Y", "24c", 0.125, 0, 0.25], ["Al", "16a", 0, 0, 0], ["Al", "24d", 0.375, 0, 0.25], ["O", "96h", 0.0307, 0.0504, 0.6489]], "relaxed_in": "r²SCAN", "starting_structure": "a measured one from the Crystallography Open Database"}, "ground_state": {"method": "r²SCAN", "program": "dft", "energy_above_hull_meV_per_atom": 0, "magnetic_order": "none"}, "notes_on_the_results": {"notes": ["Without the coupling, the valence edge at Γ is a threefold level. With it, the second pair of levels there lies under 1 meV lower than the first, and the third 24 meV lower. The closest fit to one threefold level has a split-off energy of 24 meV. That doesn't count as a value, since without the coupling another level lies only 132 meV beyond it, and may be among those pairs.", "Without the coupling, the conduction edge isn't a threefold level that lies clear of the other bands, so it gets no split-off energy."]}, "run_times": {"this_property": ["r²SCAN+SOC single point with band energies (80 atoms, 3×3×3 k-mesh, with a search for the band edges): 19 min on 16 vCPUs (AMD EPYC)."]}}